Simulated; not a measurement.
{"formula": "MnTe2O5", "space_group": "Pbcn", "property": "phonon spectrum", "method": {"name": "harmonic phonons by finite displacements in r²SCAN+U", "program": "The DFT code for the forces and phonopy 4.13 for the interpolation, with our own scripts for the force constants and sums", "known_error": "In our tests of r²SCAN on magnetic insulators, mostly with a U, the highest optical frequency at Γ, without any longitudinal shift, was typically 1% from the measured one and at worst 35% (17 crystals), and the entropy, which lacks the spins' part, up to 22% too low (4)."}, "notes": ["The force constants are from frozen waves at 8 distinct wavevectors, on a superlattice that is at least 12 Å across.", "The LO–TO splitting is from Born charges and ε∞ found by perturbation theory with PBEsol+U, on the crystal as relaxed in PBEsol+U, with a U of 3.9 eV on Mn, so the longitudinal modes and the highest frequency are less sure than the rest.", "The sums over the modes are given whether or not the crystal survives to each temperature, and leave out anharmonicity, thermal expansion and the spins' part.", "An instability between the calculated wavevectors could be missed, as could a weak one to a uniform strain.", "The Debye temperature is that of a Debye spectrum with the same mean frequency, and can lie far from the usual one, which rests on the sound waves.", "The dispersion's lines are in the reciprocal axes of the conventional cell, and run from Γ up to the wave that doubles the primitive cell. A point with * is interpolated, which is least sure for the lowest branches, and can make a real mode imaginary. At ζ = 0 the longitudinal modes have their shift for that direction. Only the lowest and the highest modes are listed, and … stands for the rest.", "Wavevectors q are in the reciprocal axes of the conventional cell.", "The values leave out spin–orbit coupling.", "The remaining notes are on the crystal's structure and ground state.", "A real form can lie above another if it is made at high pressure or temperature. DFT can also misrank two forms, as r²SCAN puts rutile above anatase, and hcp Co above bcc.", "In our tests on oxides of divalent Mn or Ni, the gap in r²SCAN with a U was mostly too narrow, by up to 1.8 eV.", "r²SCAN+U can choose the wrong magnetic order, or give one to a crystal that really has none."], "structure": {"cell": {"a": 7.362, "b": 10.95, "c": 6.164}, "sites": [["Mn", "4c", 0, 0.0572, 0.25], ["Te", "8d", 0.1316, 0.3445, 0.0163], ["O", "4c", 0, 0.4347, 0.25], ["O", "8d", 0.1554, 0.0656, 0.5488], ["O", "8d", 0.1935, 0.2101, 0.1876]], "relaxed_in": "r²SCAN+U (U = 1.7 eV on Mn)", "starting_structure": "a measured one from the Crystallography Open Database"}, "values": {"has_imaginary_modes": false, "highest_frequency_cm-1": 786, "optical_frequencies_at_gamma_cm-1": [30, 45, 54, 60, 65, 69, 78, 81, 97, 98, 101, 106, 107, 111, 112, 114, 114, 116, 122, 127, 130, 136, 139, 145, 150, 151, 154, 161, 167, 167, 173, 175, 178, 181, 186, 186, 192, 193, 204, 222, 223, 225, 229, 233, 249, 250, 252, 253, 260, 267, 274, 280, 288, 307, 311, 315, 319, 322, 331, 359, 368, 369, 378, 382, 386, 390, 393, 404, 406, 437, 437, 443, 469, 504, 510, 562, 567, 663, 670, 670, 672, 677, 679, 691, 722, 737, 750, 750, 759, 765, 774, 777, 785], "frequencies_at_zone_boundary_cm-1": {"q = (0, 1/2, 0)": [25, 25, 35, 35, 56, 56, 63, 63, 63, 63, 83, 83, 94, 94, 108, 108, 111, 111, 117, 117, 125, 125, 133, 133, 138, 138, 149, 149, 155, 155, 159, 159, 166, 166, 173, 173, 187, 187, 187, 187, 201, 201, 229, 229, 234, 234, 240, 240, 249, 249, 257, 257, 275, 275, 282, 282, 315, 315, 315, 315, 324, 324, 366, 366, 376, 376, 381, 381, 393, 393, 404, 404, 441, 441, 470, 470, 506, 506, 566, 566, 664, 664, 674, 674, 687, 687, 733, 733, 740, 740, 761, 761, 777, 777, 780, 780], "q = (1/2, 0, 1/2)": [48, 48, 48, 48, 69, 69, 69, 69, 82, 82, 82, 82, 95, 95, 95, 95, 113, 113, 113, 113, 126, 126, 126, 126, 138, 138, 138, 138, 161, 161, 161, 161, 172, 172, 172, 172, 198, 198, 198, 198, 208, 208, 208, 208, 234, 234, 234, 234, 251, 251, 251, 251, 272, 272, 272, 272, 328, 328, 328, 328, 342, 342, 342, 342, 381, 381, 381, 381, 394, 394, 394, 394, 444, 444, 444, 444, 540, 540, 540, 540, 672, 672, 672, 672, 710, 710, 710, 710, 748, 748, 748, 748, 772, 772, 772, 772], "q = (0, 0, 1/2)": [50, 50, 53, 53, 67, 67, 73, 73, 78, 78, 90, 90, 98, 98, 101, 101, 111, 111, 114, 114, 122, 122, 124, 124, 137, 137, 145, 145, 149, 149, 162, 162, 172, 172, 185, 185, 185, 185, 192, 192, 202, 202, 210, 210, 240, 240, 244, 244, 251, 251, 252, 252, 265, 265, 277, 277, 318, 318, 324, 324, 353, 353, 356, 356, 375, 375, 376, 376, 394, 394, 419, 419, 440, 440, 447, 447, 528, 528, 546, 546, 673, 673, 674, 674, 695, 695, 718, 718, 753, 753, 755, 755, 768, 768, 769, 769], "q = (1/2, 1/2, 1/2)": [51, 51, 51, 51, 61, 61, 61, 61, 86, 86, 86, 86, 98, 98, 98, 98, 104, 104, 104, 104, 130, 130, 130, 130, 141, 141, 141, 141, 161, 161, 161, 161, 172, 172, 172, 172, 199, 199, 199, 199, 209, 209, 209, 209, 233, 233, 233, 233, 253, 253, 253, 253, 270, 270, 270, 270, 327, 327, 327, 327, 343, 343, 343, 343, 381, 381, 381, 381, 396, 396, 396, 396, 443, 443, 443, 443, 539, 539, 539, 539, 674, 674, 674, 674, 709, 709, 709, 709, 748, 748, 748, 748, 772, 772, 772, 772], "q = (1/2, 1/2, 0)": [52, 52, 55, 55, 66, 66, 70, 70, 81, 81, 86, 86, 93, 93, 110, 110, 110, 110, 121, 121, 124, 124, 127, 127, 129, 129, 153, 153, 154, 154, 163, 163, 170, 170, 173, 173, 180, 180, 190, 190, 201, 201, 206, 206, 229, 229, 235, 235, 256, 256, 259, 259, 274, 274, 280, 280, 315, 315, 329, 329, 359, 359, 369, 369, 369, 369, 377, 377, 387, 387, 402, 402, 443, 443, 451, 451, 550, 550, 552, 552, 669, 669, 671, 671, 677, 677, 726, 726, 733, 733, 765, 765, 774, 774, 784, 784], "q = (1/2, 0, 0)": [54, 54, 54, 54, 71, 71, 71, 71, 80, 80, 83, 83, 88, 88, 108, 108, 109, 109, 116, 116, 120, 120, 132, 132, 139, 139, 146, 146, 154, 154, 162, 162, 174, 174, 174, 174, 189, 189, 190, 190, 191, 191, 206, 206, 228, 228, 243, 243, 250, 250, 262, 262, 270, 270, 282, 282, 322, 322, 322, 322, 359, 359, 362, 362, 377, 377, 382, 382, 386, 386, 395, 395, 442, 442, 452, 452, 544, 544, 561, 561, 666, 666, 670, 670, 681, 681, 715, 715, 740, 740, 767, 767, 769, 769, 785, 785], "q = (0, 1/2, 1/2)": [55, 55, 55, 55, 70, 70, 70, 70, 83, 83, 83, 83, 95, 95, 95, 95, 110, 110, 110, 110, 124, 124, 124, 124, 144, 144, 144, 144, 157, 157, 157, 157, 181, 181, 181, 181, 190, 190, 190, 190, 203, 203, 203, 203, 238, 238, 238, 238, 256, 256, 256, 256, 270, 270, 270, 270, 322, 322, 322, 322, 352, 352, 352, 352, 381, 381, 381, 381, 403, 403, 403, 403, 443, 443, 443, 443, 536, 536, 536, 536, 672, 672, 672, 672, 710, 710, 710, 710, 754, 754, 754, 754, 768, 768, 768, 768]}, "dispersion_cm-1": {"(ζ, 0, 0)": {"ζ = 0": [0, 0, 0, 30, 45, 60, 61, 65, 78, 81, 94, 97, 98, 101, 106, 107, 111, "…", 765, 774, 776, 777, 785], "ζ = 1/4*": [27, 31, 45, 50, 61, 64, 64, 70, 74, 82, 90, 92, 92, 93, 103, "…", 767, 769, 774, 782, 786], "ζ = 1/2": [54, 54, 54, 54, 71, 71, 71, 71, 80, 80, 83, 83, 88, 88, 108, 108, 109, 109, 115, 115, 120, 120, 132, 132, 139, 139, 146, 146, 154, 154, "…", 715, 715, 740, 740, 767, 767, 769, 769, 785, 785]}, "(0, ζ, 0)": {"ζ = 0": [0, 0, 0, 30, 45, 54, 60, 65, 69, 78, 81, 97, 98, 101, 106, 107, 111, "…", 765, 774, 777, 778, 785], "ζ = 1/4*": [16, 17, 30, 33, 42, 55, 58, 65, 68, 76, 83, 85, 94, 103, 106, "…", 764, 775, 777, 778, 784], "ζ = 1/2": [25, 25, 35, 35, 56, 56, 63, 63, 63, 63, 83, 83, 94, 94, 108, 108, 111, 111, 117, 117, 125, 125, 133, 133, 138, 138, 149, 149, 155, 155, "…", 733, 733, 740, 740, 761, 761, 777, 777, 780, 780]}, "(0, 0, ζ)": {"ζ = 0": [0, 0, 0, 30, 45, 54, 60, 65, 69, 78, 81, 97, 98, 101, 106, 107, 111, "…", 759, 765, 774, 777, 785], "ζ = 1/4*": [29, 32, 45, 53, 54, 59, 64, 75, 77, 78, 78, 93, 94, 98, 107, "…", 756, 767, 771, 772, 780], "ζ = 1/2": [50, 50, 53, 53, 67, 67, 73, 73, 78, 78, 90, 90, 98, 98, 101, 101, 111, 111, 114, 114, 122, 122, 124, 124, 137, 137, 145, 145, 149, 149, "…", 718, 718, 753, 753, 755, 755, 768, 768, 769, 769]}}, "density_of_states": {"bin_width_cm-1": 40, "percent_of_modes": [1, 9, 11, 10, 10, 7, 9, 2, 6, 8, 2, 4, 0, 3, 1, 0, 4, 3, 4, 5]}, "mean_frequency_cm-1": 313, "mean_frequency_by_element_cm-1": {"Mn": 189, "Te": 176, "O": 392}, "debye_temperature_of_the_mean_frequency_K": 600, "widest_gap_cm-1": 59, "branch_groups": [{"branches": 56, "range_cm-1": [0, 291], "kinetic_energy_percent": {"O": 43, "Te": 37, "Mn": 20}}, {"branches": 20, "range_cm-1": [307, 475], "kinetic_energy_percent": {"O": 89}}, {"branches": 4, "range_cm-1": [504, 602], "kinetic_energy_percent": {"O": 94}}, {"branches": 16, "range_cm-1": [661, 786], "kinetic_energy_percent": {"O": 91}}], "zero_point_energy_meV_per_atom": 58.2, "vibrational_free_energy_meV_per_atom": {"50 K": 58, "100 K": 55, "200 K": 42, "298 K": 21, "600 K": -83, "1000 K": -275}, "vibrational_entropy_J_per_K_mol_atoms": {"50 K": 2.6, "100 K": 7.8, "200 K": 17.2, "298 K": 24.6, "600 K": 39.9, "1000 K": 52.1}, "isochoric_heat_capacity_J_per_K_mol_atoms": {"50 K": 4.8, "100 K": 10.5, "200 K": 16.8, "298 K": 20.0, "600 K": 23.4, "1000 K": 24.3}, "isochoric_specific_heat_at_298_K_J_per_g_K": 0.41, "mean_on_site_force_constant_N_per_m": {"Mn": 135, "Te": 446, "O": 192}, "rms_displacement_along_one_axis_at_298_K_Å": {"Mn": 0.094, "Te": 0.091, "O": 0.121}, "rms_displacement_along_one_axis_at_0_K_Å": {"Mn": 0.045, "Te": 0.036, "O": 0.065}, "rms_displacement_by_axis_at_298_K_Å": {"Mn": {"a": 0.1, "b": 0.094, "c": 0.09}, "Te": {"a": 0.085, "b": 0.088, "c": 0.1}, "O": {"a": 0.122, "b": 0.113, "c": 0.127}}}, "ground_state": {"method": "r²SCAN+U", "program": "dft", "energy_above_hull_meV_per_atom": 13, "magnetic_order": "antiferromagnetic"}, "notes_on_the_results": {"notes": ["The optical frequencies at Γ are without the shift of the longitudinal modes, which takes none above the highest.", "The zone's boundary is listed only where a wave doubles the cell. The softest mode there has 73% of its kinetic energy on Te and 20% on O, and moves the atoms mostly along c. O moves furthest.", "The forces are those of its calculated antiferromagnetic order at 0 K.", "The remaining notes are on the crystal's structure and ground state.", "Another structure of this formula, a measured one (COD 9009835) in space group P4_2/nbc, lies 10 meV per atom below the crystal."]}, "run_times": {"this_property": ["r²SCAN+U single point, 112 runs (spin-polarised): from 42 s (32 atoms, 64 k-points) to 4.5 min (64 atoms, 32 k-points) on 16 vCPUs, summing to 4.1 h.", "PBEsol+U single point, 2 runs (32 atoms, spin-polarised): 21 s (24 k-points) and 2.6 min (90 k-points) on 4 vCPUs.", "PBEsol+U relaxation (32 atoms, 24 k-points, spin-polarised, 7 steps): 57 s on 4 vCPUs (Intel Xeon 6975P-C).", "PBEsol+U single point with band energies, 3 runs (32 atoms, 90 k-points, spin-polarised): from 70 s (bands at 10 k-points) to 3.5 min (bands at 76 k-points) on 4 vCPUs (Intel Xeon), summing to 6.4 min.", "PBEsol+U DFPT permittivity and Born charges with their ground state (32 atoms, 36 k-points, 192-point k-mesh for the field's response in a reduced basis, spin-polarised): 8.6 min on 32 vCPUs (AMD EPYC).", "phonopy, phonon spectrum and thermal properties from given force constants (32 atoms): 6 s on 4 vCPUs (AMD EPYC).", "phonopy, phonon density of states from given force constants (32 atoms): 3 s on 4 vCPUs (AMD EPYC).", "phonopy, phonon dispersion from given force constants (32 atoms): 2 s on 4 vCPUs (AMD EPYC).", "Together these used 71 vCPU-hours."]}}